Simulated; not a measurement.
{"formula": "EuMg2Al2N4", "space_group": "Cm", "property": "band gap", "method": {"name": "HSE06, without phonons or spin–orbit coupling", "program": "our DFT code", "known_error": "In our tests on three rock-salt chalcogenides of divalent europium, HSE06's gap was 1 to 1.5 eV narrower than the measured one, and we have no test on its other compounds."}, "notes": ["The least direct gap is taken within one spin.", "With divalent europium this gap depends on the code: VASP's is usually about 0.3 eV narrower than our DFT code's.", "HSE06 with spin–orbit coupling isn't set up here for magnets.", "Coordinates of k are in the reciprocal axes of the conventional cell.", "The remaining notes are on the crystal's structure and ground state.", "r²SCAN can make the volume of a compound of divalent Eu 5% too small.", "r²SCAN puts europium's filled 4f states too high, so the real gap may be much wider than r²SCAN's.", "r²SCAN can choose the wrong magnetic order, or give one to a crystal that really has none."], "structure": {"cell": {"a": 11.52, "b": 3.295, "c": 8.158, "beta": 134.64}, "sites": [["Eu", "2a", 0, 0, 0], ["Mg", "2a", 0.1837, 0, 0.5539], ["Mg", "2a", 0.6496, 0, 0.8336], ["Al", "2a", 0.384, 0, 0.1923], ["Al", "2a", 0.8211, 0, 0.4621], ["N", "2a", 0.2724, 0, 0.8762], ["N", "2a", 0.4069, 0, 0.6359], ["N", "2a", 0.6046, 0, 0.348], ["N", "2a", 0.8103, 0, 0.2201]], "relaxed_in": "r²SCAN", "starting_structure": "a calculated one, made by putting other elements into a structure from the Materials Project or the Crystallography Open Database and relaxing it with the learned potential PET-OMat"}, "values": {"band_gap_eV": 1.91, "gap_type": "indirect", "valence_top_at": "Γ", "conduction_bottom_at": "zone-boundary point k = (1, 0, 0)", "least_direct_gap_eV": 1.95, "least_direct_gap_at": "zone-boundary point k = (1, 0, 0)", "band_gap_with_spin_orbit_eV": null}, "ground_state": {"method": "r²SCAN", "program": "our DFT code", "energy_above_hull_meV_per_atom": 10, "band_gap_eV": 0.09, "magnetic_order": "ferromagnetic"}, "notes_on_the_results": {"notes": ["Both edges belong to the majority spin."]}, "run_times": {"this_property": ["Our DFT code, HSE06 single point with band energies (9 atoms, 81 k-points, bands at 7 k-points, spin-polarised): 18 s on 16 vCPUs (AMD EPYC)."]}}